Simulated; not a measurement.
{"formula": "BaMgO2", "space_group": "P4/nmm", "property": "electric field gradients and quadrupole couplings", "method": {"name": "r²SCAN", "program": "dft", "known_error": "In our tests on 74 crystals, 83 quadrupole couplings of various elements lay typically 10% from the measured ones, and within 25% four times in five, though small ones can be far off."}, "notes": ["The gradients are for atoms at rest. Vzz is the tensor's principal value of largest size. A coupling is the size of eQVzz/h, for the isotope's tabulated quadrupole moment Q (Stone, IAEA, INDC(NDS)-0833, 2021). A site's number counts its element's sites in the structure's order.", "The remaining notes are on the crystal's structure and ground state.", "The gap in r²SCAN is typically 20 to 30% too narrow, by our tests."], "values": {"sites": {"Ba": {"Vzz_1e21_V_per_m2": 6.01, "asymmetry": 0.0, "isotope": "137Ba", "quadrupole_coupling_size_MHz": 34.3, "highest_NQR_line_MHz": 17.1}, "Mg": {"Vzz_1e21_V_per_m2": 0.95, "asymmetry": 0.0, "Vzz_axis": "along c (towards a neighbouring O)", "isotope": "25Mg", "quadrupole_coupling_size_MHz": 4.55, "highest_NQR_line_MHz": 1.37}, "O1": {"Vzz_1e21_V_per_m2": 2.61, "asymmetry": 0.0, "isotope": "17O", "quadrupole_coupling_size_MHz": 1.62, "highest_NQR_line_MHz": 0.485}, "O2": {"Vzz_1e21_V_per_m2": 0.35, "asymmetry": 0.0, "isotope": "17O", "quadrupole_coupling_size_MHz": 0.217, "highest_NQR_line_MHz": 0.065}}}, "structure": {"origin_choice": 2, "cell": {"a": 3.935, "c": 7.8}, "sites": [["Ba", "2c", 0.25, 0.25, 0.3226], ["Mg", "2c", 0.25, 0.25, 0.9211], ["O", "2a", 0.75, 0.25, 0], ["O", "2c", 0.25, 0.25, 0.661]], "relaxed_in": "r²SCAN", "starting_structure": "a calculated one from the Alexandria database"}, "ground_state": {"method": "r²SCAN", "program": "dft", "energy_above_hull_meV_per_atom": 35, "magnetic_order": "none"}, "run_times": {"this_property": ["r²SCAN single point with electric field gradients (8 atoms, 294 k-points): 3 s on 4 vCPUs (AMD EPYC)."]}}